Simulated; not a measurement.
{"formula": "Tl4ZnBr6", "space_group": "P4/mnc", "property": "relaxed structure and formation energy", "method": {"name": "r²SCAN+rVV10", "program": "our DFT code"}, "notes": ["A learned potential took the relaxation's first steps, and DFT finished it. No distortion of lower symmetry was looked for, except any that an order of spins or orbitals brings, so the crystal may be unstable against one.", "The values with spin–orbit coupling rest on a further run, with no atom moved. All the others leave it out. In our tests on six compounds, our DFT code and VASP differed by 0.01 eV per atom on average in the coupling's effect on the formation energy.", "The hull is built from a list of measured and predicted phases of these elements, in the same method. Most of those were relaxed by a learned potential and then loosely by DFT, which in a few left the potential's cell as it was.", "Without spin–orbit coupling, which lowers free atoms of Tl, Pb, Bi and Po, the cohesive energy is too high.", "A label such as Br1 counts that element's sites, in the structure's order.", "The formation energy is relative to hcp Tl, hcp Zn and solid Br₂.", "Our list of phases has no other structure of this formula, so none was compared.", "Without spin–orbit coupling, the gap in r²SCAN+rVV10 of a halide of Tl or Pb is typically about 10% too narrow.", "With spin–orbit coupling a gap in r²SCAN+rVV10 is usually too narrow, so it needn't be nearer the real one than the gap without."], "values": {"formation_energy_eV_per_atom": -0.962, "energy_above_hull_meV_per_atom": 25, "cohesive_energy_eV_per_atom": 2.78, "band_gap_eV": 2.82, "gap_is_direct": true, "least_direct_gap_eV": 2.82, "density_g_per_cm3": 6.79, "volume_Å3_per_atom": 30.31, "magnetic_order": "none", "formation_energy_with_spin_orbit_eV_per_atom": -0.899, "band_gap_with_spin_orbit_eV": 2.54, "least_direct_gap_with_spin_orbit_eV": 2.54, "dimensions_of_bonding": 3, "is_polar": false, "nearest_neighbours_Å": {"Zn–Br": 2.47, "Tl–Br": 3.2}, "neighbours": {"Tl": "8 Br at 3.20 to 3.75 Å and 1 Tl at 3.49 Å", "Zn": "6 Br (2 at 2.47 and 4 at 2.81 Å, the nearest two 180° apart) [ZnBr₆ octahedron, uneven bonds]", "Br1": "1 Zn at 2.47 Å and 4 Tl at 3.31 Å", "Br2": "1 Zn at 2.81 Å and 6 Tl (2 at 3.20, 2 at 3.36 and 2 at 3.75 Å)"}, "shortest_distances_of_other_pairs_Å": {"Tl–Zn": 4.0}, "lowest_mixture_of_other_formulas": [{"formula": "Tl3ZnBr5", "space_group": "I4/mcm", "share_of_atoms": 0.818, "formation_energy_eV_per_atom": -0.993, "structure_is_from": "Alexandria"}, {"formula": "TlBr", "space_group": "Pm-3m", "share_of_atoms": 0.182, "formation_energy_eV_per_atom": -0.954, "structure_is_from": "the Materials Project"}], "energy_above_that_mixture_meV_per_atom": 25}, "structure": {"cell": {"a": 8.593, "c": 9.03}, "sites": [["Tl", "8g", 0.1436, 0.6436, 0.25], ["Zn", "2a", 0, 0, 0], ["Br", "4e", 0, 0, 0.273], ["Br", "8h", 0.14, 0.2951, 0]], "relaxed_in": "r²SCAN+rVV10", "before_relaxation": {"source": "a guess, made by putting other elements into another crystal's structure, and relaxing or resizing it with learned potentials", "space_group": "P4/mnc", "cell": {"a": 8.834, "c": 9.247}, "sites": [["Tl", "8g", 0.1542, 0.6542, 0.25], ["Zn", "2a", 0, 0, 0], ["Br", "4e", 0, 0, 0.2726], ["Br", "8h", 0.1216, 0.2878, 0]]}}, "notes_on_the_results": {"notes": ["Through its 8 Br, Tl shares faces with 7 Tl and 2 Zn, edges with 2 Tl, and corners with 10 Tl and 2 Zn. Through its 6 Br, Zn shares faces with 8 Tl, and corners with 8 Tl.", "No moments survive from a start with parallel spins.", "The band gap is direct, at Γ."], "on_the_method": {"known_error": "On compounds with a large volume per atom in our tests, it missed measured formation enthalpies by 0.06 eV per atom and volumes by 1.7% on average. Its competing phases and elements may have used any of our builds. Put on one zero, their energies agreed within 0.13 meV per atom in nine of ten, but about one magnetic run in fifty ended in another state."}}, "run_times": {"relaxation_and_ground_state": ["The learned potential PET-MAD, first guess at the structure, which DFT may not use (22 atoms): 12 s on 4 vCPUs (AMD EPYC).", "Our DFT code, r²SCAN+rVV10 single point (22 atoms, 3×3×3 k-mesh, spin-polarised): 17 s on 16 vCPUs (Intel Xeon).", "Our DFT code, r²SCAN+rVV10 single point (22 atoms, 3×3×3 k-mesh): 28 s on 4 vCPUs (Intel Xeon).", "Our DFT code, r²SCAN+rVV10 relaxation, 2 runs (22 atoms): 6 s (54 k-points, 2 steps) and 47 s (3×3×3 k-mesh, 7 steps) on 16 vCPUs.", "Our DFT code, r²SCAN+rVV10 single point with band energies (22 atoms, 3×3×3 k-mesh, bands at 52 k-points): 20 s on 16 vCPUs (Intel Xeon).", "Our DFT code, r²SCAN+rVV10 single point with band energies (22 atoms, 3×3×3 k-mesh, bands at 5 k-points): 36 s on 4 vCPUs (Intel Xeon).", "Our DFT code, r²SCAN+rVV10+SOC single point with band energies, 2 runs (22 atoms, 3×3×3 k-mesh): 11 s (bands at 12 k-points) and 11 s (with a search for the band edges over many further k-points) on 16 vCPUs (AMD EPYC).", "Together these used 35 vCPU-minutes."]}}